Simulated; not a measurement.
{"formula": "K4Au6S5", "space_group": "P-62c", "property": "refractive index and optical absorption", "method": {"name": "r²SCAN+rVV10 by independent particles, moved to HSE06's gap, without excitons, local fields, phonons or spin–orbit coupling", "program": "dft", "known_error": "In our tests on 54 crystals with direct gaps over 1.2 eV, it missed the refractive index measured below the gap by 3% on average, while Abbe numbers were about a quarter too high, and absorption near the edge was often only half the measured."}, "notes": ["If p, d or f levels of Au form a band edge, spin–orbit coupling mixes them, which can brighten a weak or forbidden transition, though not one that parity forbids, and can shrink the spread between polarisations.", "The onsets share the error of HSE06's gap. In our tests on 150 semiconductors to which it gave 1 to 4 eV, HSE06 missed the measured gap by 0.3 eV on average, and was up to about 1 eV too narrow in ionic ones.", "The remaining notes are on the crystal's structure and ground state.", "The gap in r²SCAN+rVV10 is typically 20 to 30% too narrow, by our tests.", "With spin–orbit coupling a gap in r²SCAN+rVV10 is usually too narrow, so it needn't be nearer the real one than the gap without."], "caution": "Some of these results are doubtful; see the notes after them.", "structure": {"cell": {"a": 9.542, "c": 9.824}, "sites": [["K", "2a", 0, 0, 0], ["K", "6h", 0.0653, 0.4188, 0.25], ["Au", "12i", 0.1636, 0.717, 0.584], ["S", "4f", "1/3", "2/3", 0.0526], ["S", "6h", 0.2538, 0.2261, 0.25]], "relaxed_in": "r²SCAN+rVV10", "starting_structure": "a measured one from the Crystallography Open Database"}, "values": {"refractive_index_at_long_wavelengths": 2.34, "electronic_permittivity": 5.49, "refractive_index_at_589_nm": 2.51, "refractive_index_at_589_nm_by_polarisation": {"across c": 2.46, "along c": 2.62}, "birefringence_at_long_wavelengths": 0.123, "birefringence_at_589_nm": 0.166, "abbe_number": null, "onset_of_direct_absorption_at_1_per_μm_eV": 2.85, "onset_above_band_gap_eV": 0.55, "onset_of_direct_absorption_at_10_per_μm_eV": 3.36, "direct_absorption_at_589_nm_per_μm": 0, "efficiency_of_an_ideal_solar_cell_0.5_μm_thick_by_direct_absorption_percent": 8.6}, "ground_state": {"method": "r²SCAN+rVV10", "program": "dft", "energy_above_hull_meV_per_atom": 0, "magnetic_order": "none"}, "notes_on_the_results": {"notes": ["Every transition is moved up by 0.58 eV, which makes the least direct gap 2.29 eV, as in HSE06. That is also its band gap.", "The transition across r²SCAN+rVV10's least direct gap, at Γ, is weak: its Kane energy 2|p|²/m is 0.28 eV, as a mean over polarisations (0.41 across c and 0.00 along c). That is summed over the 2 transitions within about 0.03 eV of the lowest. The first transition at that point whose mean Kane energy is 1 eV or more lies 0.68 eV higher.", "Direct absorption that is under 1 per μm, but can still matter in a thick piece, begins at the least direct gap of 2.29 eV.", "Some polarisation reaches 1 per μm at 2.80 eV, and at 2.91 eV all of them do, a spread of 0.11 eV. By axis, it is first reached at 2.80 eV across c and 2.91 eV along c.", "Up to 9 eV, the mean ε₂, smoothed by 0.1 eV, has peaks of 5.9 at 4.6 eV, 6.2 at 5.2 eV and 8.3 at 6.0 eV.", "The mean index rises by 0.1627 from 656 to 486 nm, for an Abbe number of 9.3, which doesn't count, since the crystal absorbs at or near those wavelengths.", "Sunlight (AM1.5G) offers 9.1 mA/cm² above the band gap of 2.29 eV, of which a film 500 nm thick on a mirror, with no reflection at its front, absorbs 4.7. With only the radiative loss of a perfect absorber with that gap, a film's efficiency would be 8.6%.", "Spin–orbit coupling, which is left out, narrows the least direct gap by 0.12 eV, and may move the onsets by as much.", "The remaining notes are on the crystal's structure and ground state.", "Learned potentials relaxed some other structures of this formula and put them higher, and DFT didn't calculate them, so one may still be lower.", "The ground state's band edges weren't searched for again with spin–orbit coupling, so its gap with that may be too wide."]}, "run_times": {"this_property": ["HSE06 single point with band energies (30 atoms, 3×3×3 k-mesh, bands at 4 k-points): 78 s on 32 vCPUs (AMD EPYC).", "r²SCAN+rVV10 single point with independent-particle optics (30 atoms, 3×3×3 k-mesh, 320 bands, k·p interpolation between the k-points): 3.3 min on 4 vCPUs (AMD EPYC).", "r²SCAN+rVV10 single point with independent-particle optics (30 atoms, 3×3×3 k-mesh, 1 k-point for the optics, 53 empty bands): 1.8 min on 4 vCPUs (AMD EPYC).", "Together these used 62 vCPU-minutes."]}}